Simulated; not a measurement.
{"material": "amorphous Fe₆₉Ni₁₆B₁₅", "nominal_atomic_percent": {"B": 15.0, "Fe": 69.0, "Ni": 16.0}, "how_its_cells_were_made": "The learned potential PET-OMat-S 1.0 cooled 4 melts of about 100 atoms (starting temperature 2500 to 2700 K) at 69 to 74 K/ps, with its pressure corrected to DFT's, to 45% of their starting temperature, and then to 300 K in a few ps. VASP, in r²SCAN at one k-point, with collinear spin from a ferromagnetic start, then relaxed each glass's atoms and volume at 0 K. So fast a quench leaves more disorder than a real glass has, and the composition may really crystallise or unmix.", "cell": "Number 2 of 4. One cell's values scatter about the glass's.", "atoms_in_the_cell": {"B": 16, "Fe": 71, "Ni": 16}, "structure": {"method": "A learned potential's quench, relaxed in r²SCAN by VASP.", "cubic_cell_side_angstrom": 10.349, "positions_angstrom": {"B": [[2.0, 0.1, 1.25], [9.03, 4.92, 6.88], [7.15, 2.04, 0.7], [3.69, 7.66, 6.03], [0.35, 2.23, 9.36], [8.41, 10.19, 8.23], [7.34, 8.29, 0.41], [2.71, 7.41, 0.76], [2.3, 0.85, 7.38], [3.54, 10.13, 0.16], [7.72, 2.93, 2.16], [0.84, 7.6, 8.68], [4.19, 1.18, 5.21], [3.53, 4.34, 8.27], [5.35, 7.12, 8.84], [4.41, 1.06, 9.54]], "Fe": [[4.99, 6.83, 3.07], [6.03, 2.48, 9.38], [1.57, 9.01, 10.23], [2.26, 1.87, 5.62], [0.78, 4.63, 6.21], [5.43, 2.9, 5.03], [3.72, 3.07, 9.93], [0.94, 10.11, 5.54], [9.32, 5.24, 0.04], [10.15, 0.15, 1.36], [9.63, 8.76, 7.28], [3.31, 3.97, 6.09], [7.71, 0.84, 2.25], [5.46, 8.99, 9.9], [7.38, 8.41, 6.21], [4.77, 7.1, 0.63], [1.95, 2.97, 7.94], [2.9, 3.78, 1.77], [2.59, 6.21, 2.44], [5.29, 5.04, 9.34], [6.23, 0.24, 8.26], [9.17, 2.59, 0.46], [6.79, 2.22, 6.88], [5.14, 8.65, 4.59], [7.24, 6.43, 9.78], [3.36, 9.77, 6.12], [2.17, 1.09, 9.49], [1.37, 1.05, 3.17], [3.68, 8.95, 1.91], [9.43, 4.52, 4.52], [9.08, 6.61, 5.81], [7.25, 4.55, 5.75], [1.35, 7.43, 6.5], [3.11, 7.66, 9.0], [9.82, 8.37, 4.5], [8.36, 1.86, 8.62], [7.69, 2.21, 4.3], [7.45, 9.64, 4.14], [2.85, 6.01, 5.1], [1.15, 8.54, 2.24], [8.95, 2.94, 6.43], [5.58, 2.73, 2.21], [5.59, 0.66, 0.82], [5.04, 4.95, 1.43], [1.41, 9.46, 7.92], [5.44, 0.63, 3.42], [9.48, 8.15, 10.19], [1.16, 2.16, 1.08], [9.49, 6.38, 8.26], [4.23, 1.82, 7.45], [1.64, 5.57, 8.24], [8.61, 0.41, 6.07], [0.94, 6.56, 0.2], [9.77, 2.56, 2.77], [6.62, 4.65, 3.4], [5.19, 8.41, 7.27], [5.89, 0.27, 5.85], [3.69, 9.89, 8.39], [6.17, 8.89, 2.11], [7.24, 6.59, 1.75], [2.48, 8.17, 4.3], [0.24, 1.35, 7.37], [1.67, 3.9, 3.98], [8.69, 4.71, 2.32], [4.2, 4.61, 3.72], [7.81, 10.31, 0.01], [3.5, 1.42, 1.56], [5.43, 6.21, 5.43], [7.66, 4.27, 8.4], [8.64, 8.78, 2.11], [7.09, 4.18, 0.56]], "Ni": [[9.56, 0.23, 3.74], [3.12, 5.45, 10.27], [3.19, 10.33, 3.82], [0.05, 2.12, 4.95], [1.21, 4.04, 10.11], [9.76, 6.79, 2.18], [6.79, 6.35, 7.43], [7.49, 8.44, 8.62], [10.02, 3.86, 8.36], [3.51, 2.38, 3.7], [0.68, 6.3, 4.14], [10.07, 0.21, 9.39], [4.03, 6.14, 7.43], [7.44, 7.1, 4.04], [5.42, 4.08, 7.25], [0.63, 4.66, 2.0]]}}, "density": {"method": "The volume that VASP's r²SCAN gave after the learned potential's quench.", "known_error": "Against 31 measured amorphous metals it was 3% high on average, and its root-mean-square error in a change was 9%.", "g_per_cm3": 7.61}}